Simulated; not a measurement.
{"formula": "LaBi3S6", "space_group": "P2_1/m", "property": "Seebeck coefficient against doping and temperature", "of": {"carriers": "holes"}, "method": {"name": "Boltzmann equation at a constant relaxation time, on HSE06's bands with spin–orbit coupling, as our own script fitted them to its levels and r²SCAN's", "program": "The DFT code and BoltzTraP2 26.3.1", "known_error": "In our only tests with gaps over 1 eV in r²SCAN, on three oxides and TiCoSb, whose gaps reach 2.2 eV, it fell short of all 14 measured coefficients, typically by a third. Our checks add no k-points between the lines that a note describes, so a value can occasionally be off by several times what they show, above all where many bands cross near an edge, as in a supercell."}, "notes": ["Each mass is that of one parabolic band with as many holes and the same conductivity or Seebeck coefficient.", "The values without an axis are for grains of all orientations side by side. In so low a symmetry the axes are the conductivity's principal ones, which are found anew at each doping and temperature.", "While one sign of carrier conducts, the coefficient depends on how the relaxation time changes with energy, and not on its length. The second set of values has scattering in proportion to the density of states, which in doped crystals missed measurements by more, nearly always falling short, and sometimes had the wrong sign.", "The highest power factor is sought among the dopings of 10¹⁷ to 10²¹ per cm³ that give the coefficient the carriers' own sign, and leave the Fermi level within 0.5 eV of the gap.", "Doping only moves the Fermi level in the static crystal's bands, which is crude at 10²¹ per cm³. Phonon drag and polarons are left out, and whether the crystal can be so doped or so heated isn't calculated.", "The remaining notes are on the crystal's structure and ground state.", "Without spin–orbit coupling, the gap in r²SCAN+rVV10 of a compound of Pb, Bi or Po can be far wider than the real one, as it is in PbTe and Bi₂Te₃.", "With spin–orbit coupling a gap in r²SCAN+rVV10 is usually too narrow, so it needn't be nearer the real one than the gap without."], "values": {"net_doping_per_cm3": [1e+18, 1e+19, 1e+20, 1e+21], "seebeck_coefficient_microvolt_per_K": {"300 K": [608, 410, 220, 57], "600 K": [682, 484, 287, 96], "900 K": [708, 519, 321, 127]}, "seebeck_coefficient_with_scattering_by_density_of_states_microvolt_per_K": {"300 K": [540, 344, 168, 39], "600 K": [643, 445, 251, 78], "900 K": [659, 490, 294, 107]}, "seebeck_coefficient_by_axis_microvolt_per_K": {"best conducting": {"300 K": [607, 409, 219, 47], "600 K": [672, 474, 276, 76], "900 K": [697, 500, 301, 97]}, "second": {"300 K": [611, 413, 224, 75], "600 K": [700, 502, 306, 120], "900 K": [728, 541, 344, 150]}, "third": {"300 K": [599, 401, 207, 42], "600 K": [681, 483, 287, 129], "900 K": [690, 562, 368, 206]}}, "conductivity_over_relaxation_time_1e18_per_ohm_m_s": {"300 K": [0.022, 0.22, 2.1, 17], "600 K": [0.018, 0.18, 1.8, 15], "900 K": [0.016, 0.16, 1.5, 13]}, "conductivity_over_relaxation_time_by_axis_1e18_per_ohm_m_s": {"best conducting": {"300 K": [0.042, 0.42, 4.0, 30], "600 K": [0.033, 0.33, 3.2, 25], "900 K": [0.026, 0.26, 2.6, 20]}, "second": {"300 K": [0.021, 0.21, 2.0, 19], "600 K": [0.019, 0.19, 1.9, 18], "900 K": [0.018, 0.18, 1.7, 16]}, "third": {"300 K": [0.004, 0.04, 0.38, 2.4], "600 K": [0.0031, 0.031, 0.3, 2.3], "900 K": [0.003, 0.028, 0.28, 2.7]}}, "undoped_seebeck_coefficient_microvolt_per_K": {"600 K": -192, "900 K": -114}, "undoped_seebeck_coefficient_with_scattering_by_density_of_states_microvolt_per_K": {"600 K": -780, "900 K": -514}, "undoped_seebeck_coefficient_by_axis_microvolt_per_K": {"best conducting": {"600 K": -296, "900 K": -204}, "second": {"600 K": -577, "900 K": -252}, "third": {"600 K": 467, "900 K": 223}}, "undoped_conductivity_over_relaxation_time_1e18_per_ohm_m_s": {"600 K": 2e-05, "900 K": 0.0023}, "undoped_conductivity_over_relaxation_time_by_axis_1e18_per_ohm_m_s": {"best conducting": {"600 K": 2.3e-05, "900 K": 0.0029}, "second": {"600 K": 2.2e-05, "900 K": 0.0023}, "third": {"600 K": 1.6e-05, "900 K": 0.0017}}, "undoped_carriers_of_each_sign_per_cm3": {"600 K": 450000000000000.0, "900 K": 6.1e+16}, "fermi_level_below_the_valence_band_top_eV": {"300 K": [-0.12, -0.06, 0.01, 0.13], "600 K": [-0.29, -0.17, -0.05, 0.12], "900 K": [-0.49, -0.31, -0.13, 0.1]}, "conductivity_mass_in_electron_masses": {"300 K": [1.3, 1.3, 1.3, 1.6], "600 K": [1.5, 1.5, 1.6, 1.9], "900 K": [1.8, 1.8, 1.8, 2.2]}, "seebeck_mass_in_electron_masses": {"300 K": [2.4, 2.4, 2.5, 1.9], "600 K": [2.2, 2.2, 2.1, 1.7], "900 K": [1.9, 1.9, 1.9, 1.6]}, "highest_power_factor_over_relaxation_time_1e10_W_per_m_K2_s": {"300 K": 12, "600 K": 20, "900 K": 24}, "doping_at_that_power_factor_per_cm3": {"300 K": 2e+20, "600 K": 4e+20, "900 K": 5e+20}, "seebeck_coefficient_at_that_power_factor_microvolt_per_K": {"300 K": 156, "600 K": 180, "900 K": 184}, "gap_of_these_bands_eV": 1.32}, "structure": {"cell": {"a": 11.668, "b": 4.03, "c": 11.524, "beta": 106.64}, "sites": [["La", "2e", 0.1902, 0.25, 0.0418], ["Bi", "2e", 0.3346, 0.25, 0.4365], ["Bi", "2e", 0.5932, 0.25, 0.1546], ["Bi", "2e", 0.9818, 0.25, 0.6888], ["S", "2e", 0.1168, 0.25, 0.4721], ["S", "2e", 0.2521, 0.25, 0.8032], ["S", "2e", 0.5823, 0.25, 0.4063], ["S", "2e", 0.6097, 0.25, 0.9276], ["S", "2e", 0.7804, 0.25, 0.7535], ["S", "2e", 0.9628, 0.25, 0.1131]], "relaxed_in": "r²SCAN+rVV10", "starting_structure": "a calculated one from the Open Quantum Materials Database"}, "ground_state": {"method": "r²SCAN+rVV10", "program": "dft", "energy_above_hull_meV_per_atom": 3, "magnetic_order": "none"}, "notes_on_the_results": {"notes": ["The bands are r²SCAN's, corrected by a fit to HSE06's own levels at 47 k-points. Near the edges the fit misses a point that is left out of it by about 8 meV, on average.", "The bands have a gap of 1.32 eV, against a gap of 1.00 eV in r²SCAN with spin–orbit coupling. HSE06 places f bands only roughly, so these results would be unreliable if the narrow f bands of La lay near a band edge, which this calculation doesn't tell.", "Within 0.3 eV of their top, the valence bands have maxima at the zone-boundary point k = (0, 0, 0.5) (one valley) and at a point near k = (0.44, 0.06, −0.5) (2 valleys, 0.08 eV lower). Here k is in the reciprocal axes of the conventional cell. Valleys with a barrier of under 15 meV between them count as one. Where two bands cross, the interpolation can make the crossing look like a valley.", "The sums count the calculated bands' states within 1.2 eV of the band edges, with BoltzTraP2's limit on the Fermi function's argument (fd._FD_XMAX) set to 60. For the second set, our script finds the mean squared velocity at each energy in bins of 0.005 meV, on up to eight randomly shifted k-meshes.", "BoltzTraP2 interpolated the bands from 527 k-points that symmetry leaves distinct, and misses further points near the edges by about 2 meV. The crystal's lattice planes lie up to 11.2 Å apart, so each k-point near a band edge was put on a line of 12 across the zone, at right angles to those planes. As a check, the sums were repeated with lines of half as many, and with a Fourier series that is smoother from one line to the next, each time with other random shifts. That changes the given tables of Seebeck coefficients and conductivities by 4% or less, with a coefficient's size taken as at least 86 μV/K and at most 500.", "At 900 K and light doping, the undoped crystal's own electrons and holes shrink the second set's values. Those values then hang on the gap.", "The undoped values hang on the gap, and the coefficient above all on the assumption that electrons and holes have the same relaxation time. At 600 and 900 K they hold only for a perfect crystal, since a real one's defects can outnumber so few carriers. At 300 K so few carriers cross the gap that they aren't given."]}, "run_times": {"this_property": ["r²SCAN single point, 2 runs (20 atoms): 9 s (18 k-points) and 37 s (84 k-points) on 4 vCPUs (Intel Xeon).", "r²SCAN single point with band energies, 2 runs (20 atoms, 18 k-points): 32 s (bands at 34 k-points) and 69 s (bands at 68 k-points) on 4 vCPUs (Intel Xeon).", "r²SCAN+SOC single point with band energies, 7 runs (20 atoms, 18 k-points): from 10 s (bands at 10 k-points) to 76 s (bands at 44 k-points) on 16 vCPUs, summing to 5.4 min.", "Gaussian-process model of a hybrid's correction to the bands, 4 runs: 1 to 2 s each on 4 vCPUs (AMD EPYC), summing to 6 s.", "HSE06+SOC single point with band energies, 4 runs (20 atoms, 8 k-points, light settings): from 3.1 min (bands at 9 k-points) to 3.9 min (bands at 12 k-points) on 32 vCPUs (Intel Xeon), summing to 14 min.", "r²SCAN+SOC single point with band energies, 5 runs (20 atoms, 18 k-points, bands at 73 k-points): 2.3 to 5.3 min each on 16 vCPUs (Intel Xeon), summing to 16 min.", "BoltzTraP2, band interpolation and Boltzmann transport, 3 runs (20 atoms, 15 bands): from 11 s (404 irreducible k-points) to 13 s (527 irreducible k-points) on 4 vCPUs (AMD EPYC), summing to 36 s.", "BoltzTraP2, band interpolation and search for valleys (20 atoms, 15 bands, 168 irreducible k-points): 5 s on 4 vCPUs (AMD EPYC).", "Together these used 13 vCPU-hours."]}}